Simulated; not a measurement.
{"formula": "Nb9Mn2Ge8", "space_group": "Pnma", "property": "magnetic ground state among collinear orders", "method": {"name": "r²SCAN", "program": "dft", "known_error": "On metals of V to Ni other than oxides and halides in our tests, it told rightly whether a magnet has a net moment or is an antiferromagnet in 82 of 96, made strong magnets' net moments 14% too large on average, and gave moments to 13 of 22 that have no magnetic order. Its competing phases and elements may have used any of our builds. Put on one zero, their energies agreed within 0.13 meV per atom in nine of ten, but about one magnetic run in fifty ended in another state."}, "notes": ["The moments are spins alone, and a site's is that within a sphere whose radius is about 0.4 of its atom's shortest bond.", "A label such as Nb3 counts that element's sites, in the structure's order.", "Plain r²SCAN's moments in the antiferromagnetic metals that we tested were about right where the measured ones are large, but 1 to 2 μB too high where those are about 2 μB or less. Plain r²SCAN also gives moments, small or large, to many metals that have no magnetic order."], "caution": "Some of these results are doubtful; see the notes after them.", "values": {"magnetic_order": "antiferromagnetic", "kind_of_order_is_decided_in_this_method": true, "net_moment_μB_per_formula_unit": 0.0, "site_moments_μB": {"Nb3": [0.03, -0.03], "Nb4": [0.07, -0.07], "Nb5": [0.03, -0.03], "Nb7": [0.11, -0.11], "Mn1": [3.44, -3.44], "Mn2": [3.38, -3.38], "Ge3": [0.04, -0.04], "Ge5": [0.04, -0.04], "Ge7": [0.06, -0.06]}, "list_of_orders": [{"order": "the ground state's order (spins opposed in none of the Mn1–Mn2 pairs at 2.84 Å, all at 4.85 Å and none of the Mn2–Mn2 pairs at 7.07 Å)", "energy_meV_per_magnetic_atom": -33}, {"order": "spins opposed in none of the Mn1–Mn2 pairs at 2.84 Å, all at 4.85 Å and all of the Mn2–Mn2 pairs at 7.07 Å", "energy_meV_per_magnetic_atom": -22}, {"order": "spins opposed in none of the Mn1–Mn2 pairs at 2.84 Å, none at 4.85 Å and all of the Mn2–Mn2 pairs at 7.07 Å", "energy_meV_per_magnetic_atom": -19.5}, {"order": "parallel spins", "energy_meV_per_magnetic_atom": 0}, {"order": "spins opposed in all of the Mn1–Mn2 pairs at 2.84 Å, all at 4.85 Å and none of the Mn2–Mn2 pairs at 7.07 Å", "energy_meV_per_magnetic_atom": 76}]}, "structure": {"cell": {"a": 13.995, "b": 5.294, "c": 16.834}, "sites": [["Nb", "4c", 0.051, 0.25, 0.0938], ["Nb", "4c", 0.1292, 0.25, 0.542], ["Nb", "4c", 0.2474, 0.25, 0.9712], ["Nb", "4c", 0.377, 0.25, 0.4958], ["Nb", "4c", 0.4314, 0.25, 0.6959], ["Nb", "8d", 0.0601, 0.4996, 0.38], ["Nb", "8d", 0.1341, 0.5034, 0.824], ["Mn", "4c", 0.1937, 0.25, 0.2483], ["Mn", "4c", 0.365, 0.25, 0.1595], ["Ge", "4c", 0.0116, 0.25, 0.2461], ["Ge", "4c", 0.0482, 0.25, 0.939], ["Ge", "4c", 0.0833, 0.25, 0.695], ["Ge", "4c", 0.2258, 0.25, 0.4033], ["Ge", "4c", 0.2957, 0.25, 0.8064], ["Ge", "4c", 0.44, 0.25, 0.0195], ["Ge", "8d", 0.2186, 0.5048, 0.1161]], "relaxed_in": "r²SCAN", "starting_structure": "a calculated one from the Materials Project"}, "ground_state": {"method": "r²SCAN", "program": "dft", "energy_above_hull_meV_per_atom": 44}, "notes_on_the_results": {"notes": ["By their coarse meshes of k-points, the list's energies can be several meV off.", "Spins are parallel out to 2.82 Å, and opposed in all of the Mn1–Mn2 pairs at 4.86 Å and in none of the Mn1–Mn1 pairs at 5.29 Å.", "This is the lowest state found from 39 collinear starts. The list's distances and energies, per Mn, are from rougher runs with fewer k-points, on the structure relaxed from parallel spins. With the two compared states relaxed and with the full k-points, this state lies 35 meV per Mn below parallel spins. The list leaves out further states, from −18.3 up."]}}